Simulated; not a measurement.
{"formula": "KRa2Ni2F9", "space_group": "R3m", "property": "relaxed structure and formation energy", "method": {"name": "r²SCAN+U (U = 2.4 eV on Ni)", "program": "dft", "known_error": "On oxides and halides with a U in our tests, it missed measured formation enthalpies by 0.03 eV per atom and volumes by 1% on average."}, "notes": ["DFT took every step of the relaxation. No distortion of lower symmetry was looked for, except any that an order of spins or orbitals brings, so the crystal may be unstable against one.", "The values with spin–orbit coupling rest on a further run, with no atom moved and the spins started along c. All the others leave it out.", "The hull is built from a list of measured and predicted phases of these elements, in the same method. Most of those were relaxed by a learned potential and then loosely by DFT, which in a few left the potential's cell as it was.", "The energies of the metals with a U, and of O₂, F₂ and Cl₂, each have a shift that is fitted to measured formation enthalpies.", "In our tests on fluorides of Cr and Co, the method favoured the metal's higher valence by about 0.2 eV per metal atom, which bears on the energy above the hull.", "A label such as Ra1 counts that element's sites, in the structure's order.", "The formation energy is relative to bcc K, bcc Ra, Ni's fitted energy and F₂'s fitted energy.", "Our list of phases has no other structure of this formula, so none was compared.", "Nearly all the compounds of Ra from which the hull is built are copies of like elements' compounds, so a missing competing phase is likelier than usual.", "Radium has no stable isotope, so this crystal is radioactive.", "In our tests on five chlorides and bromides, the gap in r²SCAN with a U was up to 1.5 eV too narrow. We have tested no fluoride, whose gap may be several eV too narrow.", "r²SCAN+U can choose the wrong magnetic order, or give one to a crystal that really has none."], "structure": {"cell": {"a": 5.825, "c": 21.244}, "sites": [["K", "3a", 0, 0, 0], ["Ra", "3a", 0, 0, 0.213], ["Ra", "3a", 0, 0, 0.4189], ["Ni", "3a", 0, 0, 0.6042], ["Ni", "3a", 0, 0, 0.8213], ["F", "9b", 0.1658, 0.8342, 0.3169], ["F", "9b", 0.1644, 0.8356, 0.5438], ["F", "9b", 0.1665, 0.8335, 0.7734]], "relaxed_in": "r²SCAN+U (U = 2.4 eV on Ni)", "before_relaxation": {"source": "a guess, made by putting other elements into another crystal's structure, with its cell estimated from like compounds, by learned potentials and a fit to DFT's volumes", "space_group": "R3m", "cell": {"a": 5.765, "c": 20.841}, "sites": [["K", "3a", 0, 0, 0], ["Ra", "3a", 0, 0, 0.2133], ["Ra", "3a", 0, 0, 0.4194], ["Ni", "3a", 0, 0, 0.6055], ["Ni", "3a", 0, 0, 0.8211], ["F", "9b", 0.1625, 0.8375, 0.3181], ["F", "9b", 0.1634, 0.8366, 0.5439], ["F", "9b", 0.1693, 0.8307, 0.7734]]}}, "values": {"formation_energy_eV_per_atom": -3.21, "energy_above_hull_meV_per_atom": 12, "band_gap_eV": 5.19, "gap_is_direct": false, "least_direct_gap_eV": 5.26, "density_g_per_cm3": 6.22, "volume_Å3_per_atom": 14.87, "magnetic_order": "ferrimagnetic", "kind_of_order_is_decided_in_this_method": true, "net_moment_μB_per_formula_unit": 0.0, "formation_energy_with_spin_orbit_eV_per_atom": -3.208, "band_gap_with_spin_orbit_eV": 5.16, "dimensions_of_bonding": 3, "is_polar": true, "nearest_neighbours_Å": {"Ni–F": 1.95, "Ra–F": 2.74, "K–F": 2.82}, "neighbours": {"K": "12 F (3 at 2.82, 6 at 2.93 and 3 at 3.12 Å) [KF₁₂ anticuboctahedron]", "Ra1": "12 F (3 at 2.77, 3 at 2.82 and 6 at 2.91 Å) [RaF₁₂ cuboctahedron]", "Ra2": "12 F (3 at 2.74, 6 at 2.95 and 3 at 3.13 Å) [RaF₁₂ anticuboctahedron]", "Ni1 and Ni2": "6 F at 1.95 to 2.10 Å [NiF₆ octahedron, angles 86 to 97°]", "F1": "1 Ni at 1.95 Å, 2 Ra at 2.74 and 2.77 Å and 2 K at 2.93 Å", "F2": "2 Ni at 2.08 and 2.10 Å (177° apart), 3 Ra (2 at 2.91 and 1 at 3.13 Å) and 1 K at 3.12 Å", "F3": "1 Ni at 1.96 Å, 3 Ra (1 at 2.82 and 2 at 2.95 Å) and 1 K at 2.82 Å"}, "shortest_distances_of_other_pairs_Å": {"Ra–Ni": 3.58, "K–Ni": 3.62, "K–Ra": 3.82}, "lowest_mixture_of_other_formulas": [{"formula": "Ra2NiF6", "space_group": "I4/mmm", "share_of_atoms": 0.643, "formation_energy_eV_per_atom": -3.525, "structure_is_by_analogy": true}, {"formula": "KNiF3", "space_group": "Pm-3m", "share_of_atoms": 0.357, "formation_energy_eV_per_atom": -2.675, "structure_is_from": "the Materials Project"}], "energy_above_that_mixture_meV_per_atom": 12}, "notes_on_the_results": {"notes": ["Through its 12 F, Ra1 shares faces with 4 Ra and 6 Ni, and corners with 6 Ra. Through its 12 F, Ra2 shares faces with 4 Ra and 4 Ni, and corners with 6 Ra and 3 Ni. Through its 6 F, Ni1 shares faces with 4 Ra, and corners with 3 Ra and 3 Ni (Ni–F–Ni 177°). Through its 6 F, Ni2 shares faces with 6 Ra, and corners with 3 Ni (Ni–F–Ni 177°). That count leaves out K.", "The relaxed crystal is itself among the listed phases, one built by analogy with a form of KBa₂Ni₂F₉.", "Its opposed Ni moments are equal, as in an antiferromagnet, and it counts as ferrimagnetic only because no symmetry relates their sites.", "Occupations of the d shells' natural orbitals, out of 1 for each spin, with U = 2.4 eV on Ni: Ni1, majority 1.00 × 5 and minority 1.00 × 3, 0.11 × 2; Ni2, majority 1.00 × 5 and minority 1.00 × 3, 0.11 × 2.", "The band gap runs from the top of the valence bands at Γ in the spin of the negative moments to the bottom of the conduction bands at the zone-boundary point k = (0.5, 0, 0.5) in the other. The least direct gap within one spin lies at the zone-boundary point k = (0.5, 0, 0.5). Here k is in the reciprocal axes of the conventional cell."]}, "run_times": {"relaxation_and_ground_state": ["r²SCAN+U single point, 8 runs: from 30 s (14 atoms, 4×4×4 k-mesh, light settings) to 2.0 min (14 atoms, 196 k-points, spin-polarised) on 4 vCPUs (Intel Xeon), summing to 8.6 min.", "r²SCAN+U single point, 5 runs (28 atoms, spin-polarised): from 16 s (32 k-points, light settings) to 74 s (98 k-points) on 16 vCPUs, summing to 3.4 min.", "r²SCAN+U relaxation (14 atoms, 4×4×4 k-mesh, spin-polarised, 8 steps): 95 s on 16 vCPUs (Intel Xeon).", "r²SCAN+U single point with band energies, 3 runs (14 atoms, 196 k-points, spin-polarised): from 20 s (bands at 11 k-points) to 70 s (bands at 49 k-points) on 16 vCPUs, summing to 2.1 min.", "r²SCAN+U single point with band energies (14 atoms, 36 k-points, bands at 12 k-points, spin-polarised): 1.8 min on 4 vCPUs (Intel Xeon).", "r²SCAN+U+SOC single point with band energies (14 atoms, 36 k-points, bands at 12 k-points): 69 s on 16 vCPUs (Intel Xeon).", "Together these used 2.9 vCPU-hours."]}}